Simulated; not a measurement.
{"formula": "La2ScTaO7", "space_group": "Imma", "property": "vacancy", "of": {"defect": "O vacancy", "site": ["O", "16j", 0.1931, 0.0375, 0.624], "charge": 0}, "method": {"name": "r²SCAN supercell, relaxed in a fixed cell", "program": "dft", "known_error": "In 25 pure metals the vacancy's energy was 0.3 eV from the measured one on average and up to 1.1 eV off, and O's in twelve oxides 0.8 eV and up to 1.9; no alloy or metallic compound was checked, and of magnetic compounds only two oxides, whose O vacancies were 0.3 and 0.9 eV too high."}, "notes": ["It is in a supercell of 88 atoms that repeats every 10.7 Å.", "In the compound the chemical potential of O is at most its element's, and wherever it is lower, the vacancy costs less by as much.", "Only the neutral defect was calculated, though in a crystal with a gap a charged one may cost less.", "An element's sites are numbered in the order in which the structure lists them.", "The values leave out spin–orbit coupling.", "The remaining notes are on the crystal's structure and ground state.", "In a wide-gap oxide of Ti, V, Nb, Ta, Mo or W, the gap in r²SCAN is typically 0 to 15% below the measured edge of absorption, by our tests."], "structure": {"cell": {"a": 7.511, "b": 7.59, "c": 10.667}, "sites": [["La", "4a", 0, 0, 0], ["La", "4c", 0.25, 0.25, 0.25], ["Sc", "4d", 0.25, 0.25, 0.75], ["Ta", "4b", 0, 0, 0.5], ["O", "4e", 0, 0.25, 0.1281], ["O", "4e", 0, 0.25, 0.4371], ["O", "4e", 0, 0.25, 0.8415], ["O", "16j", 0.1931, 0.0375, 0.624]], "relaxed_in": "r²SCAN", "starting_structure": "a guess, made by putting other elements into another crystal's structure, and relaxing or resizing it with learned potentials"}, "values": {"formation_energy_with_its_atom_put_in_its_element_eV": 6.82, "the_same_with_no_atom_moved_eV": 7.0, "element_as": "O₂ molecules", "change_of_net_moment_muB": 0.0}, "ground_state": {"method": "r²SCAN", "program": "dft", "energy_above_hull_meV_per_atom": 0, "magnetic_order": "none"}, "notes_on_the_results": {"notes": ["Of the sites that DFT relaxed, the cheapest is O4.", "Relaxing moves the nearest atoms: 1 Ta by 0.05 Å outwards; 1 Sc by under 0.01 Å.", "The crystal's gap in r²SCAN is 3.97 eV, and the vacancy leaves 2.0 electrons in it, about 2.9 eV above the valence band.", "A learned potential (PET-OMat) gave DFT its first guesses, and looked for other minima only at other sites. Also relaxed: O3, 0.10 eV higher (its largest move is La's 0.13 Å and its highest filled level lies about 3.7 eV above the valence band). Further sites were relaxed only with that potential, which puts O1 higher, though it can misrank them, but can't rule out O2."]}, "run_times": {"this_property": ["The learned potential PET-OMat, relaxations of a supercell with a vacancy (87 atoms, 4 defect positions): 69 s on 16 vCPUs (AMD EPYC).", "r²SCAN relaxation in a fixed cell, 3 runs (9 k-points): from 69 s (88 atoms, 5 steps) to 2.8 min (87 atoms, 10 steps) on 16 vCPUs (Intel Xeon), summing to 6.0 min.", "r²SCAN single point, 8 runs (87 atoms): from 55 s (16 k-points) to 4.4 min (9 k-points, spin-polarised) on 16 vCPUs (Intel Xeon), summing to 19 min.", "r²SCAN single point, 2 runs (22 atoms): 12 s (36 k-points) and 30 s (4×4×4 k-mesh) on 4 vCPUs (Intel Xeon).", "Together these used 7.1 vCPU-hours.", "Its runs, timed or not, include those on the perfect crystal, but not any shared ones behind its element's energy."]}}